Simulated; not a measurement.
{"subject": "A step of wet etching: the Si–N bond of Si(NH₂)₃–NH₂, attacked in water by H₃O⁺ (hydrolysis), with 1 further water molecule", "context": "The cluster is a free molecule that stands for one site of silicon nitride, with no lattice to hold it. The etchant is met in acid baths. Clusters and etchants are crossed systematically, so this needn't be a workable etch, and one step's rate isn't a film's etch rate.", "cluster_smiles": "N[Si:1](N)(N)[NH2:2]", "etchant_smiles": "[OH3+:3]", "numbered_atoms": "1 is the centre, 2 leaves it, and 3 or an atom like it attacks. Protons on N, O, S and halogens are free to move, so the names are of the starting forms.", "total_charge": 1, "method": {"search": "A learned potential (OrbMol-v2), with a correction for the solvent that we fitted to DFT, searched at random for the complexes, intermediates and saddles, with protons passing directly or by way of the other molecules. It kept only paths on which the named etchant breaks the named bond, though a water may bind the centre too, and which leave the cluster's other bonds whole. So an attack by another of the molecules, on another bond or on a capping group may be faster. Most of that search ran on a quicker network that we taught to copy the potential, which then refined the lowest. All structures are closed shells, so no path by way of radicals, or of the solid's own electrons and holes, was searched.", "structures_and_vibrations": "B3LYP-D4 in PySCF, in a C-PCM continuum of water with SMD's radii (but at least 2 Å for metals), then converged the lowest candidates, followed each saddle downhill to both its ends by relaxations in short steps, and gave the vibrations, by differences of its forces. Its basis is def2-SVP on H to F, and def2-TZVP on heavier atoms without the main groups' f functions, with diffuse functions on N, chalcogens and halogens. Every structure, vibration and energy here is from DFT or beyond. ", "energies": "Final energies are single points by PySCF, in the def2-TZVPD basis with density fitting, in SMD's continuum of water at 25 °C, with SMD18's radii for Br and I and at least 2 Å for each metal. Elements past Kr have def2's scalar-relativistic core potentials, and there is no other relativity, no spin–orbit coupling and no counterpoise correction. The second continuum is C-PCM, with 1.2 times the van der Waals radii (1.32 Å for H, and at least 2.4 Å for metals) and no surface tensions. The values in a vacuum are on the same structures. There most ions with two or more negative charges don't bind their last electrons, which only the basis holds in. CCSD(T) is a composite estimate of its basis limit in a vacuum, with ωB97M-V's solvation energy added: Hartree–Fock in quadruple zeta, MP2's correlation extrapolated from triple and quadruple zeta (both by PySCF), and Psi4's DLPNO-CCSD(T) less its local MP2 in triple zeta, with its normal cut-offs, but for a tight one on pairs and looser ones on triples. The bases are jun-cc-pV(n+d)Z for H, B to F and Al to Cl, cc-pwCVnZ for the d block, and aug-cc-pwCVnZ less its highest diffuse shell for the heavier p block, with core potentials from Cu on. The d block's outer cores and the heavier p block's d shells are correlated, and other cores are frozen. On 14 small reactions of ours, the local approximation was 0.014 eV (0.6% of their mean size) from canonical CCSD(T) on average, and at most 0.04 eV (3%), and bound every complex a little too weakly.", "charges_and_bond_orders": "Charges, Wiberg's bond orders (both in intrinsic atomic orbitals) and frontier levels are ωB97M-V's in SMD. Atoms are numbered by their lines in that point's own structure, and angles are in degrees.", "free_energies": "A free energy adds to each method's energy the zero-point and thermal terms of a rigid rotor and harmonic oscillator, with Grimme's free-rotor entropy for soft modes, at 1 mol/L. Each state is the lowest arrangement that was found for it, with no symmetry number or entropy of conformers, so values are for one bond. Changes of conformer and of hydrogen bonds, the moves of protons away from an intermediate's centre or within the reactants' and products' complexes, and a metal's uptake of water are all taken to be fast.", "barriers_and_rates": "The barrier is the largest rise in free energy along the path, from the separate reactants, their complex, or any intermediate that is reached before that rise's top. B3LYP-D4, with estimated thermal terms, judges which minima off the path are so reached. But where such a minimum seemed deep enough to raise the barrier, and its way in lay within about 30 kJ/mol of that top, ωB97M-V at 25 °C settles it for all methods. Every method's barrier is along the path that is lowest by ωB97M-V, which needn't be its own lowest. Rates are Eyring's, with no tunnelling or recrossing. The continuum is that of pure water at 25 °C at every temperature, which is a rough stand-in for a hot or concentrated bath, and its own entropy is counted in the energy. Bringing molecules together costs a gas's entropy here, so a barrier from the separate reactants probably grows too fast with temperature, by roughly 15 kJ/mol in 100 K, and these rates give no reliable activation energy."}, "known_errors": "These calculations missed their check against measurements, in every method. On 31 measured rates of molecules in water, ωB97M-V's barriers are 13 kJ/mol (17%) off on average, which is over a hundredfold in rate. It orders 49 of 53 clearly different pairs of molecules' rates rightly, but its differences are about as far off as the measured ones are large. Against 19 etch rates of Si, Ge and their compounds, each taken as one site's barrier, it's 27 kJ/mol (30%) off, and orders only 16 of 21 clear pairs rightly, so it doesn't predict selectivities. Its 22 activation energies are 30 kJ/mol (51%) too low on average. No molecule tested an oxidation, fluoride's attack on Si, or any bond of Si or Ge but Si–O, and nothing tested HfO₂, ZrO₂, a low-k film or any III–V compound but AlN. For Si–N bonds, ωB97M-V's barriers are 38 kJ/mol (40%) too low on average against six etch rates of silicon nitride, and they wrongly make it faster than silica in dilute HF. The continuum alone hydrates a small ion too weakly, so with few waters the separate reactants lie too high, by tens of kJ/mol where there are none, and the levels above them are too low. The barrier can still be much higher, with so little water to carry a proton or hydrate the group that leaves. Water's own path also runs in such a bath, so a barrier above water's doesn't mean that this etchant slows the step. In our own tests, three new searches in place of the one, with an earlier and less thorough way of following them up, moved 102 barriers by 4 kJ/mol (6%) on average, 13 of them by over 10, and by at most 26. Converging and vibrating the structures again in a triple-zeta basis on every atom moved 21 smaller cases' barriers by 1.2 kJ/mol (1.4%) on average, and by at most 4. The forces leave out the grid's response. Adding it, on a finer grid, moved 34 structures' free energies by 0.3 kJ/mol on average (0.4% of a typical barrier), and by at most 3.", "separate_reactants": {"about": "The zero of every level is the cluster alone at 1 mol/L, and the etchant together with its waters at 1 mol/L, each in the continuum.", "cluster": {"centre": "Si2", "centre's_charge": 1.73, "centre's_neighbours": [{"atoms": "Si2–N5", "group": "NH₂, which leaves", "length_ang": 1.724, "bond_order": 0.8, "charge": -1.06, "hydrogen_bonds_accepted": 0}, {"atoms": "Si2–N1", "group": "NH₂", "length_ang": 1.724, "bond_order": 0.8, "charge": -1.06, "hydrogen_bonds_accepted": 0, "angle_from_the_leaving_atom": 103}, {"atoms": "Si2–N3", "group": "NH₂", "length_ang": 1.724, "bond_order": 0.8, "charge": -1.06, "hydrogen_bonds_accepted": 0, "angle_from_the_leaving_atom": 103}, {"atoms": "Si2–N4", "group": "NH₂", "length_ang": 1.724, "bond_order": 0.8, "charge": -1.06, "hydrogen_bonds_accepted": 0, "angle_from_the_leaving_atom": 123}], "highest_filled_eV": -9.204, "lowest_empty_eV": 0.841}, "etchant_with_its_waters": {"molecules": "H₃O⁺ + H₂O", "highest_filled_eV": -13.067}}, "mechanism": "associative: the centre takes a new group, and the bond breaks afterwards", "lowest_path_found": [{"point": "the reactants' complex", "molecules": "SiH₉N₄⁺ + 2 H₂O", "free_energy_at_25_C_kJ_per_mol": {"ωB97M-V": -49.9, "PBE0-D3(BJ)": -57.2, "r²SCAN-D4": -51.9, "LC-ωPBE-D3(BJ)": -53.8, "CCSD(T)": -51.0, "ωB97M-V in C-PCM": -62.7}, "energy_without_thermal_terms_by_ωB97M-V_kJ_per_mol": -110.8, "centre": "Si2", "centre's_charge": 1.78, "centre's_neighbours": [{"atoms": "Si2–N5", "group": "NH₃, which leaves", "length_ang": 1.847, "bond_order": 0.54, "charge": -0.8, "hydrogen_bonds_accepted": 0}, {"atoms": "Si2–N1", "group": "NH₂", "length_ang": 1.681, "bond_order": 0.9, "charge": -1.04, "hydrogen_bonds_accepted": 0, "angle_from_the_leaving_atom": 113}, {"atoms": "Si2–N3", "group": "NH₂", "length_ang": 1.694, "bond_order": 0.87, "charge": -1.05, "hydrogen_bonds_accepted": 0, "angle_from_the_leaving_atom": 102}, {"atoms": "Si2–N4", "group": "NH₂", "length_ang": 1.721, "bond_order": 0.79, "charge": -1.02, "hydrogen_bonds_accepted": 1, "angle_from_the_leaving_atom": 100}]}, {"point": "saddle 1", "what": "Between the two ends of its descents, Si2–O6 forms.", "unstable_mode_per_cm": "132i", "that_mode_mostly_changes": ["Si2–O6"], "free_energy_at_25_C_kJ_per_mol": {"ωB97M-V": -26.7, "PBE0-D3(BJ)": -25.7, "r²SCAN-D4": -24.4, "LC-ωPBE-D3(BJ)": -26.4, "CCSD(T)": -25.9, "ωB97M-V in C-PCM": -39.7}, "energy_without_thermal_terms_by_ωB97M-V_kJ_per_mol": -91.5, "centre": "Si2", "centre's_charge": 1.75, "centre's_neighbours": [{"atoms": "Si2–N5", "group": "NH₃, which leaves", "length_ang": 1.911, "bond_order": 0.49, "charge": -0.77, "hydrogen_bonds_accepted": 0}, {"atoms": "Si2–N1", "group": "NH₂", "length_ang": 1.702, "bond_order": 0.85, "charge": -1.04, "hydrogen_bonds_accepted": 0, "angle_from_the_leaving_atom": 95}, {"atoms": "Si2–N3", "group": "NH₂", "length_ang": 1.698, "bond_order": 0.86, "charge": -1.04, "hydrogen_bonds_accepted": 0, "angle_from_the_leaving_atom": 95}, {"atoms": "Si2–N4", "group": "NH₂", "length_ang": 1.734, "bond_order": 0.76, "charge": -1.02, "hydrogen_bonds_accepted": 1, "angle_from_the_leaving_atom": 101}, {"atoms": "Si2–O6", "group": "OH₂", "length_ang": 2.373, "bond_order": 0.18, "charge": -0.74, "hydrogen_bonds_accepted": 0, "angle_from_the_leaving_atom": 173}]}, {"point": "intermediate 1", "what": "an adduct", "molecules": "SiH₁₁N₄O⁺ + H₂O", "free_energy_at_25_C_kJ_per_mol": {"ωB97M-V": -32.9, "PBE0-D3(BJ)": -33.2, "r²SCAN-D4": -33.0, "LC-ωPBE-D3(BJ)": -34.7, "CCSD(T)": -33.3, "ωB97M-V in C-PCM": -45.6}, "energy_without_thermal_terms_by_ωB97M-V_kJ_per_mol": -100.6, "centre": "Si2", "centre's_charge": 1.73, "centre's_neighbours": [{"atoms": "Si2–N5", "group": "NH₃, which leaves", "length_ang": 1.957, "bond_order": 0.46, "charge": -0.77, "hydrogen_bonds_accepted": 0}, {"atoms": "Si2–N1", "group": "NH₂", "length_ang": 1.713, "bond_order": 0.83, "charge": -1.05, "hydrogen_bonds_accepted": 0, "angle_from_the_leaving_atom": 91}, {"atoms": "Si2–N3", "group": "NH₂", "length_ang": 1.71, "bond_order": 0.84, "charge": -1.04, "hydrogen_bonds_accepted": 0, "angle_from_the_leaving_atom": 92}, {"atoms": "Si2–N4", "group": "NH₂", "length_ang": 1.758, "bond_order": 0.71, "charge": -1.02, "hydrogen_bonds_accepted": 1, "angle_from_the_leaving_atom": 95}, {"atoms": "Si2–O6", "group": "OH₂", "length_ang": 2.01, "bond_order": 0.34, "charge": -0.69, "hydrogen_bonds_accepted": 0, "angle_from_the_leaving_atom": 178}]}, {"point": "saddle 2", "what": "Between the two ends of its descents, H16 moves from O6 to N4 and H20 moves from O7 to O6.", "unstable_mode_per_cm": "1223i", "that_mode_mostly_changes": ["N4–H16", "O6–H16", "O6–H20", "O7–H20"], "free_energy_at_25_C_kJ_per_mol": {"ωB97M-V": -17.6, "PBE0-D3(BJ)": -29.7, "r²SCAN-D4": -34.5, "LC-ωPBE-D3(BJ)": -27.6, "CCSD(T)": -15.1, "ωB97M-V in C-PCM": -32.0}, "energy_without_thermal_terms_by_ωB97M-V_kJ_per_mol": -76.2, "centre": "Si2", "centre's_charge": 1.73, "centre's_neighbours": [{"atoms": "Si2–N5", "group": "NH₃, which leaves", "length_ang": 1.998, "bond_order": 0.43, "charge": -0.77, "hydrogen_bonds_accepted": 0}, {"atoms": "Si2–N1", "group": "NH₂", "length_ang": 1.712, "bond_order": 0.84, "charge": -1.04, "hydrogen_bonds_accepted": 0, "angle_from_the_leaving_atom": 89}, {"atoms": "Si2–N3", "group": "NH₂", "length_ang": 1.71, "bond_order": 0.84, "charge": -1.04, "hydrogen_bonds_accepted": 0, "angle_from_the_leaving_atom": 89}, {"atoms": "Si2–N4", "group": "NH₂", "length_ang": 1.812, "bond_order": 0.61, "charge": -0.93, "hydrogen_bonds_accepted": 1, "angle_from_the_leaving_atom": 91}, {"atoms": "Si2–O7", "group": "OH₂", "length_ang": 1.861, "bond_order": 0.45, "charge": -0.77, "hydrogen_bonds_accepted": 0, "angle_from_the_leaving_atom": 179}], "other_changing_bonds": [{"atoms": "N4–H16", "length_ang": 1.368, "bond_order": 0.37}, {"atoms": "O6–H16", "length_ang": 1.165, "bond_order": 0.48}, {"atoms": "O6–H20", "length_ang": 1.269, "bond_order": 0.37}, {"atoms": "O7–H20", "length_ang": 1.158, "bond_order": 0.47}]}, {"point": "intermediate 2", "what": "an adduct", "molecules": "SiH₁₁N₄O⁺ + H₂O", "free_energy_at_25_C_kJ_per_mol": {"ωB97M-V": -113.0, "PBE0-D3(BJ)": -114.6, "r²SCAN-D4": -115.0, "LC-ωPBE-D3(BJ)": -119.2, "CCSD(T)": -118.3, "ωB97M-V in C-PCM": -121.3}, "energy_without_thermal_terms_by_ωB97M-V_kJ_per_mol": -185.2, "note": "It's the same molecule as intermediate 3, but for its conformer and any protons away from the centre, with a like group named as the one that leaves. So no saddle need be crossed between them.", "centre": "Si2", "centre's_charge": 1.75, "centre's_neighbours": [{"atoms": "Si2–N5", "group": "NH₃, which leaves", "length_ang": 1.981, "bond_order": 0.44, "charge": -0.77, "hydrogen_bonds_accepted": 0}, {"atoms": "Si2–N1", "group": "NH₃", "length_ang": 1.961, "bond_order": 0.44, "charge": -0.76, "hydrogen_bonds_accepted": 0, "angle_from_the_leaving_atom": 178}, {"atoms": "Si2–N3", "group": "NH₂", "length_ang": 1.712, "bond_order": 0.84, "charge": -1.04, "hydrogen_bonds_accepted": 0, "angle_from_the_leaving_atom": 90}, {"atoms": "Si2–N4", "group": "NH₂", "length_ang": 1.745, "bond_order": 0.75, "charge": -1.02, "hydrogen_bonds_accepted": 1, "angle_from_the_leaving_atom": 90}, {"atoms": "Si2–O6", "group": "OH", "length_ang": 1.676, "bond_order": 0.7, "charge": -0.92, "hydrogen_bonds_accepted": 0, "angle_from_the_leaving_atom": 92}]}, {"point": "saddle 3", "what": "Between the two ends of its descents, Si2–N5 breaks.", "unstable_mode_per_cm": "114i", "that_mode_mostly_changes": ["Si2–N5"], "free_energy_at_25_C_kJ_per_mol": {"ωB97M-V": -80.4, "PBE0-D3(BJ)": -79.0, "r²SCAN-D4": -79.2, "LC-ωPBE-D3(BJ)": -80.8, "CCSD(T)": -80.6, "ωB97M-V in C-PCM": -91.6}, "energy_without_thermal_terms_by_ωB97M-V_kJ_per_mol": -133.6, "centre": "Si2", "centre's_charge": 1.82, "centre's_neighbours": [{"atoms": "Si2–N5", "group": "NH₃, which leaves", "length_ang": 2.819, "bond_order": 0.11, "charge": -0.85, "hydrogen_bonds_accepted": 0}, {"atoms": "Si2–N1", "group": "NH₂", "length_ang": 1.684, "bond_order": 0.86, "charge": -1.05, "hydrogen_bonds_accepted": 0, "angle_from_the_leaving_atom": 85}, {"atoms": "Si2–N3", "group": "NH₂", "length_ang": 1.706, "bond_order": 0.83, "charge": -1.02, "hydrogen_bonds_accepted": 1, "angle_from_the_leaving_atom": 81}, {"atoms": "Si2–N4", "group": "NH₃", "length_ang": 1.874, "bond_order": 0.51, "charge": -0.78, "hydrogen_bonds_accepted": 0, "angle_from_the_leaving_atom": 169}, {"atoms": "Si2–O7", "group": "OH", "length_ang": 1.638, "bond_order": 0.78, "charge": -0.9, "hydrogen_bonds_accepted": 0, "angle_from_the_leaving_atom": 78}]}, {"point": "the products' complex", "molecules": "SiH₁₀N₃O₂⁺ + NH₃", "free_energy_at_25_C_kJ_per_mol": {"ωB97M-V": -161.2, "PBE0-D3(BJ)": -160.9, "r²SCAN-D4": -167.1, "LC-ωPBE-D3(BJ)": -164.1, "CCSD(T)": -165.9, "ωB97M-V in C-PCM": -174.9}, "energy_without_thermal_terms_by_ωB97M-V_kJ_per_mol": -235.1, "centre": "Si2", "centre's_charge": 1.79, "centre's_neighbours": [{"atoms": "Si2–N5", "group": "NH₃, which leaves", "length_ang": 3.899, "bond_order": 0, "charge": -0.83, "hydrogen_bonds_accepted": 1}, {"atoms": "Si2–N1", "group": "NH₂", "length_ang": 1.712, "bond_order": 0.82, "charge": -1.05, "hydrogen_bonds_accepted": 0}, {"atoms": "Si2–N3", "group": "NH₃", "length_ang": 1.953, "bond_order": 0.44, "charge": -0.76, "hydrogen_bonds_accepted": 0}, {"atoms": "Si2–N4", "group": "NH₃", "length_ang": 1.993, "bond_order": 0.43, "charge": -0.77, "hydrogen_bonds_accepted": 0}, {"atoms": "Si2–O6", "group": "OH", "length_ang": 1.649, "bond_order": 0.75, "charge": -0.96, "hydrogen_bonds_accepted": 0}, {"atoms": "Si2–O7", "group": "OH", "length_ang": 1.676, "bond_order": 0.69, "charge": -0.93, "hydrogen_bonds_accepted": 0}]}], "barrier": {"at_25_C_kJ_per_mol": {"ωB97M-V": 32.7, "PBE0-D3(BJ)": 35.6, "r²SCAN-D4": 35.8, "LC-ωPBE-D3(BJ)": 38.4, "CCSD(T)": 37.7, "ωB97M-V in C-PCM": 30.7}, "range_over_the_methods_kJ_per_mol": 7.7, "that_range_as_percent_of_ωB97M-V's_barrier": 24, "by_ωB97M-V_it_runs": "from intermediate 2 to saddle 3", "its_parts_by_ωB97M-V_kJ_per_mol": {"energy_in_a_vacuum": 21.0, "the_continuum": 30.5, "zero_point_energy": -12.6, "thermal_enthalpy": 3.5, "minus_T_times_entropy": -9.8}, "the_same_rise_by_the_structures'_B3LYP-D4_kJ_per_mol": 24.2}, "rates": [{"celsius": 25, "barrier_by_ωB97M-V_kJ_per_mol": 32.7, "log10_of_the_rate_per_second_with_1_mol_per_L_of_etchant": {"ωB97M-V": 7.1, "PBE0-D3(BJ)": 6.6, "r²SCAN-D4": 6.5, "LC-ωPBE-D3(BJ)": 6.1, "CCSD(T)": 6.2, "ωB97M-V in C-PCM": 7.4}}, {"celsius": 80, "barrier_by_ωB97M-V_kJ_per_mol": 34.3, "log10_of_the_rate_per_second_with_1_mol_per_L_of_etchant": {"ωB97M-V": 7.8, "PBE0-D3(BJ)": 7.8, "r²SCAN-D4": 7.8, "LC-ωPBE-D3(BJ)": 7.4, "CCSD(T)": 7.2, "ωB97M-V in C-PCM": 8.0}}, {"celsius": 160, "barrier_by_ωB97M-V_kJ_per_mol": 37.3, "log10_of_the_rate_per_second_with_1_mol_per_L_of_etchant": {"ωB97M-V": 8.5, "PBE0-D3(BJ)": 9.0, "r²SCAN-D4": 9.1, "LC-ωPBE-D3(BJ)": 8.7, "CCSD(T)": 8.0, "ωB97M-V in C-PCM": 8.6}}], "other_minima": [{"point": "intermediate 3", "what": "an adduct", "molecules": "SiH₁₁N₄O⁺ + H₂O", "free_energy_at_25_C_kJ_per_mol": {"ωB97M-V": -112.8, "PBE0-D3(BJ)": -114.3, "r²SCAN-D4": -114.7, "LC-ωPBE-D3(BJ)": -118.9, "CCSD(T)": -118.0, "ωB97M-V in C-PCM": -121.0}, "energy_without_thermal_terms_by_ωB97M-V_kJ_per_mol": -185.2, "note": "It's the same molecule as intermediate 2, but for its conformer and any protons away from the centre, with a like group named as the one that leaves. So no saddle need be crossed between them.", "centre": "Si2", "centre's_charge": 1.75, "centre's_neighbours": [{"atoms": "Si2–N5", "group": "NH₂, which leaves", "length_ang": 1.745, "bond_order": 0.75, "charge": -1.02, "hydrogen_bonds_accepted": 1}, {"atoms": "Si2–N1", "group": "NH₂", "length_ang": 1.712, "bond_order": 0.84, "charge": -1.04, "hydrogen_bonds_accepted": 0, "angle_from_the_leaving_atom": 125}, {"atoms": "Si2–N3", "group": "NH₃", "length_ang": 1.961, "bond_order": 0.44, "charge": -0.76, "hydrogen_bonds_accepted": 0, "angle_from_the_leaving_atom": 91}, {"atoms": "Si2–N4", "group": "NH₃", "length_ang": 1.982, "bond_order": 0.44, "charge": -0.77, "hydrogen_bonds_accepted": 0, "angle_from_the_leaving_atom": 90}, {"atoms": "Si2–O6", "group": "OH", "length_ang": 1.676, "bond_order": 0.69, "charge": -0.92, "hydrogen_bonds_accepted": 0, "angle_from_the_leaving_atom": 115}]}], "net_reaction": {"about": "That bond's reaction with the neutral reagent, between separate molecules in the continuum with no explicit water, each at 1 mol/L but for water, which is pure. Against eight measured equilibria, ωB97M-V's net reactions are 28 kJ/mol (109%) too favourable for the four in which HF replaces a borate's OH, and 6 (47%) off on average for the rest.", "smiles": "N[Si](N)(N)N + O >> N + N[Si](N)(N)O", "free_energy_at_25_C_kJ_per_mol": {"ωB97M-V": -51.2, "PBE0-D3(BJ)": -48.8, "r²SCAN-D4": -53.6, "LC-ωPBE-D3(BJ)": -48.7, "CCSD(T)": -50.5, "ωB97M-V in C-PCM": -54.9}, "energy_without_thermal_terms_by_ωB97M-V_kJ_per_mol": -41.9}, "other_saddles_or_held_points": {"about": "These are the structures' own B3LYP-D4 energies, with no thermal terms, above the reactants' complex. None is on the paths above.", "list": [{"between": ["intermediate 3", "an adduct"], "is_a_saddle": true, "energy_kJ_per_mol": 5.8, "changing_bonds_ang": ["N–H 1.10", "O–H 1.07", "O–H 1.44", "O–H 1.56"]}, {"between": ["the products' complex", "an adduct"], "is_a_saddle": true, "energy_kJ_per_mol": 5.8, "changing_bonds_ang": ["Si–N 2.88"]}, {"between": ["intermediate 2", "an adduct"], "is_a_saddle": true, "energy_kJ_per_mol": 5.9, "changing_bonds_ang": ["N–H 1.10", "O–H 1.57", "O–H 1.44", "O–H 1.07"]}, {"between": ["the reactants' complex", "an adduct"], "is_a_saddle": true, "energy_kJ_per_mol": 34.0, "changing_bonds_ang": ["Si–O 2.37"]}, {"between": ["intermediate 2", "an adduct"], "is_a_saddle": true, "energy_kJ_per_mol": 64.4, "changing_bonds_ang": ["N–H 1.53", "O–H 1.08", "O–H 1.30", "O–H 1.14"]}, {"between": ["intermediate 3", "an adduct"], "is_a_saddle": true, "energy_kJ_per_mol": 64.5, "changing_bonds_ang": ["N–H 1.54", "O–H 1.14", "O–H 1.07", "O–H 1.30"]}]}, "starts_in_the_search": 11715, "series": ["Si–NH₂, with NH₂ or OH on the centre, in which what changes is the number of OH groups on the centre", "Si–NH₂, with NH₂ or F on the centre, in which what changes is the number of F groups on the centre", "Si–NH₂, with NH₂ or NHSiH₃ on the centre, in which what changes is the number of NHSiH₃ groups on the centre", "Si(NH₂)₃ bound to N, in which what changes is the group that leaves", "Si(NH₂)₃–NH₂ with each etchant"], "structures_ang": {"the separate cluster": ["N -1.198 -1.166 0.421", "Si 0.000 -0.001 -0.001", "N 0.064 1.573 0.702", "N -0.334 0.322 -1.661", "N 1.466 -0.730 0.536", "H -1.166 -1.616 1.333", "H -2.162 -1.032 0.125", "H -0.646 2.262 0.464", "H 0.356 1.682 1.670", "H -0.529 -0.448 -2.296", "H 0.169 1.063 -2.143", "H 2.333 -0.197 0.517", "H 1.647 -1.711 0.332"], "the reactants' complex": ["N -0.822 0.874 -1.459", "Si -1.076 -0.231 -0.217", "N -2.740 -0.407 0.046", "N 0.019 -1.536 -0.456", "N -0.503 0.378 1.430", "O 2.166 1.235 1.285", "O 2.683 -0.550 -0.717", "H -1.463 1.637 -1.659", "H 0.072 0.974 -1.934", "H -3.107 -0.805 0.909", "H -3.367 -0.588 -0.736", "H -0.096 -2.060 -1.326", "H 0.132 -2.205 0.308", "H -0.542 -0.340 2.166", "H 0.493 0.724 1.400", "H -1.078 1.161 1.765", "H 2.234 2.149 0.970", "H 2.457 0.673 0.522", "H 1.760 -0.914 -0.690", "H 2.779 -0.172 -1.605"], "saddle 1": ["N -0.958 -0.026 1.507", "Si 0.358 0.076 0.432", "N 1.709 -0.944 0.304", "N -0.050 0.931 -1.020", "N 1.268 1.435 1.420", "O -0.650 -1.808 -0.602", "O -2.149 -0.359 -2.361", "H -1.695 -0.717 1.403", "H -0.888 0.307 2.465", "H 2.580 -0.767 0.798", "H 1.656 -1.881 -0.080", "H 0.716 1.057 -1.683", "H -0.504 1.834 -0.873", "H 0.677 2.261 1.571", "H 1.576 1.125 2.351", "H -1.340 -1.517 -1.244", "H -1.076 -2.458 -0.021", "H 2.108 1.768 0.933", "H -1.932 -0.520 -3.292", "H -1.405 0.203 -2.009"], "intermediate 1": ["N -1.010 -0.120 1.413", "Si 0.323 -0.063 0.339", "N 1.753 -0.995 0.429", "N 0.037 0.893 -1.109", "N 1.142 1.392 1.360", "O -0.465 -1.607 -0.678", "O -2.285 -0.266 -2.043", "H -1.738 -0.825 1.354", "H -1.020 0.357 2.310", "H 2.560 -0.736 0.989", "H 1.841 -1.923 0.029", "H 0.709 0.731 -1.861", "H -0.018 1.903 -0.964", "H 0.522 2.204 1.448", "H 1.398 1.118 2.316", "H -1.265 -1.345 -1.218", "H -0.686 -2.413 -0.183", "H 2.001 1.732 0.914", "H -2.276 -0.388 -3.005", "H -1.523 0.353 -1.841"], "saddle 2": ["N 1.747 -0.205 0.300", "Si 0.194 0.367 -0.137", "N -0.326 1.953 -0.512", "N -1.059 -0.936 -0.242", "N 0.673 0.108 -2.059", "O -1.487 -1.373 2.184", "O -0.287 0.617 1.644", "H 2.499 -0.390 -0.357", "H 2.064 -0.246 1.264", "H -0.673 2.587 0.200", "H -0.207 2.405 -1.412", "H -1.925 -0.616 -0.686", "H -0.748 -1.753 -0.775", "H -0.123 0.279 -2.683", "H 0.999 -0.842 -2.262", "H -1.372 -1.348 1.025", "H 1.422 0.740 -2.366", "H -0.929 -2.093 2.518", "H 0.342 1.050 2.241", "H -0.805 -0.305 2.114"], "intermediate 2": ["N -1.086 1.726 0.196", "Si 0.223 0.336 -0.254", "N 0.790 1.262 -1.577", "N -1.046 -0.859 -0.330", "N 1.563 -1.067 -0.652", "O 0.860 0.585 1.277", "O -1.359 -1.927 2.296", "H -1.636 1.474 1.024", "H -0.630 2.617 0.416", "H 1.511 0.955 -2.222", "H 0.386 2.150 -1.862", "H -1.996 -0.541 -0.519", "H -0.882 -1.707 -0.871", "H 2.526 -0.716 -0.604", "H 1.449 -1.462 -1.593", "H 1.603 0.041 1.572", "H 1.512 -1.858 -0.001", "H -1.757 1.916 -0.557", "H -1.233 -1.540 1.391", "H -0.798 -1.385 2.870"], "saddle 3": ["N 1.590 0.072 -0.140", "Si 0.026 -0.473 -0.445", "N -1.125 0.068 0.692", "N 0.032 -2.281 0.050", "N -0.408 2.111 -1.486", "O 0.173 0.101 3.299", "O -0.288 -0.778 -2.024", "H 1.819 0.586 0.708", "H 2.244 0.264 -0.895", "H -1.910 -0.548 0.912", "H -1.460 1.027 0.614", "H 0.707 -2.820 -0.508", "H 0.299 -2.414 1.034", "H -0.195 2.688 -0.669", "H 0.276 2.373 -2.200", "H -0.260 0.103 2.413", "H -0.879 -2.743 -0.073", "H 1.114 0.224 3.105", "H -1.320 2.424 -1.829", "H -0.436 0.018 -2.557"], "the products' complex": ["N -1.571 -0.287 1.370", "Si -0.636 -0.546 -0.041", "N -2.252 -0.587 -1.137", "N 1.012 -0.563 1.079", "N 2.263 2.008 -0.557", "O -0.071 0.683 -0.983", "O -0.327 -2.095 -0.600", "H -1.185 -0.176 2.303", "H -2.581 -0.187 1.369", "H -2.018 -0.746 -2.121", "H -2.905 -1.330 -0.867", "H 1.863 -0.715 0.529", "H 1.149 0.322 1.579", "H 2.328 2.459 0.360", "H 3.100 1.427 -0.654", "H -2.772 0.296 -1.102", "H 0.996 -1.298 1.795", "H 0.805 1.147 -0.789", "H 2.348 2.755 -1.252", "H 0.454 -2.566 -0.280"], "intermediate 3": ["N 2.113 -0.433 0.223", "Si 0.447 -0.158 -0.052", "N 0.021 -1.994 0.490", "N 0.839 1.690 -0.648", "N -0.678 0.468 1.125", "O -0.232 -0.549 -1.534", "O -3.211 0.674 -0.172", "H 2.492 -1.302 0.589", "H 2.836 0.272 0.110", "H -0.985 -2.183 0.424", "H 0.480 -2.683 -0.115", "H 1.459 1.717 -1.465", "H -0.007 2.208 -0.911", "H -2.322 0.590 0.263", "H -0.554 1.424 1.455", "H 0.300 -2.215 1.452", "H 1.301 2.247 0.080", "H -0.279 0.127 -2.224", "H -0.913 -0.116 1.928", "H -3.106 0.216 -1.020"]}, "run_times": ["search by a learned potential (OrbMol-v2) plus a model of solvation, 4 runs (7 to 20 atoms): 55 to 1,368 s each on 16 vCPUs (AMD EPYC).", "convergence of saddles, with the descents to their ends, by B3LYP-D4 in C-PCM water, in PySCF, 9 runs (20 atoms): 221 to 498 s each on 4 vCPUs (AMD EPYC, Intel Xeon).", "relaxation of the lowest candidates by B3LYP-D4 in C-PCM water, in PySCF, 10 runs (3 to 20 atoms): 15 to 609 s each on 4 vCPUs (AMD EPYC, Intel Xeon).", "vibrations by B3LYP-D4 in C-PCM water, in PySCF, 8 runs (20 atoms): 202 to 363 s each on 16 vCPUs (AMD EPYC, Intel Xeon).", "def2-TZVPD single points in PySCF, in four functionals in SMD water, and in ωB97M-V also in C-PCM and a vacuum, 18 runs (3 to 20 atoms): 14 to 491 s each on 4 vCPUs (AMD EPYC, Intel Xeon).", "vibrations by B3LYP-D4 in C-PCM water, in PySCF, 5 runs (3 to 13 atoms): 7 to 191 s each on 4 vCPUs (AMD EPYC).", "search by a learned potential (OrbMol-v2) plus a model of solvation, 3 runs (3 to 7 atoms): 10 to 29 s each on 4 vCPUs (AMD EPYC)."]}